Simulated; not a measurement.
{"series": "Scattering at the faces of W (bcc), with one adsorbed Ru in the cell", "what_changes": "the face", "about": "These values are gathered from the members' own records, and the series may have further members that aren't given here. A pair of members is compared in the methods that have both. The methods disagree on it if two put it in opposite orders, each by more than any stated margin, and it's otherwise too close to tell if one is within that margin. Signs are counted likewise. A percentage is null where the mean size is within the margin. Agreement between methods doesn't show that they're right.", "quantities": [{"quantity": "the defect's cross-section, in Å²", "methods_and_checks": ["Plane-wave PAW DFT in the DFT code gave the probabilities with which the face reflects each Bloch state at the Fermi level of a half-infinite crystal into each other one. Boltzmann's equation then gave what that costs a current along the face, with the crystal's own band velocities and one mean free path for all states. Nothing is fitted. Structures were relaxed in r²SCAN (with rVV10 under a sheet), in cells about 1 nm wide, but for steps and ordered layers. A learned potential first relaxed any defects and roughness, and annealed or melted any cover that was laid at random, which may have ordered. All methods share those structures. Faces and their endings were chosen by their geometry, and not by their energies. drift_lost is 0 for a face that keeps every electron's velocity along it, and 1 for a diffuse one, and it passes 1 where electrons are turned back. One minus it is the specularity that gives a thick film the same resistivity under Fuchs' boundary condition on this crystal's own Fermi surface. That isn't the one that the free-electron formula would fit, nor the share that keeps its wavevector. The added resistivity times the thickness is for one such face on a film that is much thicker than the mean free path, and doesn't depend on that path. Both are means over the current's directions in the face, unless one is named. A point defect's cross-section is the rise in drift_lost over the flat bare face's, times the area for each defect. The atoms are frozen. Left out are roughness on scales beyond the cell, any conduction by surface states or by a covering layer itself, collisions while an electron lingers at the face, and a thin film's own quantised bands. This method missed its lab check. The main method differed from 14 measured rises in resistivity of thin single-crystal films, of 6 elemental metals, by a factor of 1.8 on average (all too low), with a guessed roughness or cover and the other face diffuse. In the one magnet it was over fourfold too low. It differed from 12 measured effects of covering or roughening a face by a factor of 2.0 on average, and on differences between one metal's covers did hardly better than predicting none. Nearly all of those measurements are from one laboratory. No compound has a firm check. Earlier calculations of scattering at faces missed too. For adsorbates in eight small cells, a cutoff of 570 eV, a thicker slab and a denser self-consistent mesh each moved drift_lost by at most 1.5%, four times the summed k-points by at most 3% (but one bare face's by 7%), and a deeper and finer relaxation by at most 6%. Cells 1.5 times as wide moved it by at most 3% for four rough faces and by +13% for an oxidised one, and raised four lone adsorbates' cross-sections by 0 to 23%. A smearing of 0.2 eV can itself change a face's reflections. Quantum wave packets, in tight-binding models fitted to DFT, were run on wide unrelaxed films 4 to 10 nm thick, with a lifetime of 15 fs. Their rise over the bulk's resistivity was the following multiple of this model's for the same finite film: 1.07 to 1.4 for rough Cu(111) and Cu(100), 1.4 to 1.6 for rough Rh(111), 1.6 to 2.4 for rough Mo(100), 0.8 to 0.9 for flat Cu(111), 1.2 to 1.3 for flat Rh(111), and 1.6 to 1.9 for flat Mo(100). On flat Cu(100) they gave a rise of 2 to 4%, where this model gives under 0.5%."], "members": [{"member": "W(110)", "note": "It has one in each 114 Å².", "r²SCAN": 28.9, "PBEsol": 27.6, "LAK": 28.5, "PBEsol+SOC": 32.1}, {"member": "W(100)", "note": "It has one in each 161 Å². In this cell the flat bare face is reconstructed, with its outermost atoms 0.27 Å rms off the crystal's period. It may differ in another cell or when warm.", "r²SCAN": 36.8, "PBEsol": 31.4, "LAK": 44.4, "PBEsol+SOC": 30.9}], "agreement": {"margin": 1.5, "all methods": {"on_each_member's_sign": {"agree": 2, "disagree": 0}, "on_each_pair's_order": {"agree": 0, "disagree": 0, "too_close_to_tell": 1}}, "PBEsol against r²SCAN": {"on_each_member's_sign": {"agree": 2, "disagree": 0}, "on_each_pair's_order": {"agree": 1, "disagree": 0}, "mean_difference": -3.35, "mean_absolute_difference_as_percent_of_the_mean_size": 10.2, "mean_absolute_difference_in_changes_between_members_as_percent_of_their_mean_size": 51.9}, "LAK against r²SCAN": {"on_each_member's_sign": {"agree": 2, "disagree": 0}, "on_each_pair's_order": {"agree": 1, "disagree": 0}, "mean_difference": 3.6, "mean_absolute_difference_as_percent_of_the_mean_size": 12.2, "mean_absolute_difference_in_changes_between_members_as_percent_of_their_mean_size": 101.3}, "PBEsol+SOC against r²SCAN": {"on_each_member's_sign": {"agree": 2, "disagree": 0}, "on_each_pair's_order": {"agree": 0, "disagree": 0, "too_close_to_tell": 1}, "mean_difference": -1.35, "mean_absolute_difference_as_percent_of_the_mean_size": 13.9, "mean_absolute_difference_in_changes_between_members_as_percent_of_their_mean_size": 115.2}}}, {"quantity": "the rise in resistivity times thickness for one defect on each nm², in µΩ cm nm", "methods_and_checks": ["Plane-wave PAW DFT in the DFT code gave the probabilities with which the face reflects each Bloch state at the Fermi level of a half-infinite crystal into each other one. Boltzmann's equation then gave what that costs a current along the face, with the crystal's own band velocities and one mean free path for all states. Nothing is fitted. Structures were relaxed in r²SCAN (with rVV10 under a sheet), in cells about 1 nm wide, but for steps and ordered layers. A learned potential first relaxed any defects and roughness, and annealed or melted any cover that was laid at random, which may have ordered. All methods share those structures. Faces and their endings were chosen by their geometry, and not by their energies. drift_lost is 0 for a face that keeps every electron's velocity along it, and 1 for a diffuse one, and it passes 1 where electrons are turned back. One minus it is the specularity that gives a thick film the same resistivity under Fuchs' boundary condition on this crystal's own Fermi surface. That isn't the one that the free-electron formula would fit, nor the share that keeps its wavevector. The added resistivity times the thickness is for one such face on a film that is much thicker than the mean free path, and doesn't depend on that path. Both are means over the current's directions in the face, unless one is named. A point defect's cross-section is the rise in drift_lost over the flat bare face's, times the area for each defect. The atoms are frozen. Left out are roughness on scales beyond the cell, any conduction by surface states or by a covering layer itself, collisions while an electron lingers at the face, and a thin film's own quantised bands. This method missed its lab check. The main method differed from 14 measured rises in resistivity of thin single-crystal films, of 6 elemental metals, by a factor of 1.8 on average (all too low), with a guessed roughness or cover and the other face diffuse. In the one magnet it was over fourfold too low. It differed from 12 measured effects of covering or roughening a face by a factor of 2.0 on average, and on differences between one metal's covers did hardly better than predicting none. Nearly all of those measurements are from one laboratory. No compound has a firm check. Earlier calculations of scattering at faces missed too. For adsorbates in eight small cells, a cutoff of 570 eV, a thicker slab and a denser self-consistent mesh each moved drift_lost by at most 1.5%, four times the summed k-points by at most 3% (but one bare face's by 7%), and a deeper and finer relaxation by at most 6%. Cells 1.5 times as wide moved it by at most 3% for four rough faces and by +13% for an oxidised one, and raised four lone adsorbates' cross-sections by 0 to 23%. A smearing of 0.2 eV can itself change a face's reflections. Quantum wave packets, in tight-binding models fitted to DFT, were run on wide unrelaxed films 4 to 10 nm thick, with a lifetime of 15 fs. Their rise over the bulk's resistivity was the following multiple of this model's for the same finite film: 1.07 to 1.4 for rough Cu(111) and Cu(100), 1.4 to 1.6 for rough Rh(111), 1.6 to 2.4 for rough Mo(100), 0.8 to 0.9 for flat Cu(111), 1.2 to 1.3 for flat Rh(111), and 1.6 to 1.9 for flat Mo(100). On flat Cu(100) they gave a rise of 2 to 4%, where this model gives under 0.5%."], "members": [{"member": "W(110)", "note": "It has one in each 114 Å².", "r²SCAN": 4.2, "PBEsol": 3.71, "LAK": 4.66, "PBEsol+SOC": 5.05}, {"member": "W(100)", "note": "It has one in each 161 Å². In this cell the flat bare face is reconstructed, with its outermost atoms 0.27 Å rms off the crystal's period. It may differ in another cell or when warm.", "r²SCAN": 7.15, "PBEsol": 5.43, "LAK": 10.18, "PBEsol+SOC": 6.24}], "agreement": {"margin": 0.2, "all methods": {"on_each_member's_sign": {"agree": 2, "disagree": 0}, "on_each_pair's_order": {"agree": 1, "disagree": 0}}, "PBEsol against r²SCAN": {"on_each_member's_sign": {"agree": 2, "disagree": 0}, "on_each_pair's_order": {"agree": 1, "disagree": 0}, "mean_difference": -1.11, "mean_absolute_difference_as_percent_of_the_mean_size": 19.5, "mean_absolute_difference_in_changes_between_members_as_percent_of_their_mean_size": 41.7}, "LAK against r²SCAN": {"on_each_member's_sign": {"agree": 2, "disagree": 0}, "on_each_pair's_order": {"agree": 1, "disagree": 0}, "mean_difference": 1.74, "mean_absolute_difference_as_percent_of_the_mean_size": 30.7, "mean_absolute_difference_in_changes_between_members_as_percent_of_their_mean_size": 87.1}, "PBEsol+SOC against r²SCAN": {"on_each_member's_sign": {"agree": 2, "disagree": 0}, "on_each_pair's_order": {"agree": 1, "disagree": 0}, "mean_difference": -0.03, "mean_absolute_difference_as_percent_of_the_mean_size": 15.5, "mean_absolute_difference_in_changes_between_members_as_percent_of_their_mean_size": 59.7}}}]}